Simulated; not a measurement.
{"formula": "Cs2SbF8", "space_group": "C2/m", "property": "magnetic ground state among collinear orders", "method": {"name": "r²SCAN", "program": "our DFT code", "known_error": "On insulators without a U in our tests, it told rightly whether a magnet has a net moment or is an antiferromagnet in 124 of 135, missed measured ordered moments by 0.4 μB on average, and gave an order to 9 of 22 that really have none. Its competing phases and elements may have used any of our builds. Put on one zero, their energies agreed within 0.13 meV per atom in nine of ten, but about one magnetic run in fifty ended in another state."}, "notes": ["The moments are spins alone, and a site's is that within a sphere whose radius is about 0.4 of its atom's shortest bond.", "A label such as F2 counts that element's sites, in the structure's order.", "The values with spin–orbit coupling rest on a further run, with no atom moved and the spins started along c. All the others leave it out.", "Where the moments lie on non-metals, the gap in r²SCAN can be far narrower than a hybrid functional's."], "caution": "Some of these results are doubtful; see the notes after them.", "values": {"magnetic_order": "ferromagnetic", "kind_of_order_is_decided_in_this_method": false, "net_moment_μB_per_formula_unit": 1.0, "magnetisation_T": 0.045, "site_moments_μB": {"F2": 0.48}, "with_spin_orbit": {"sizes_of_spin_moments_μB": {"F": {"from": 0.0, "to": 0.48}}, "net_spin_moment_μB_per_formula_unit": 1.0}, "without_it_on_the_same_k_points": {"sizes_of_spin_moments_μB": {"F": {"from": 0.0, "to": 0.48}}, "net_spin_moment_μB_per_formula_unit": 1.0}, "list_of_orders": [{"order": "parallel spins", "energy_meV_per_magnetic_atom": 0}, {"order": "spins opposed in none of the F2–F2 pairs at 4.08 Å and half at 6.27 Å", "energy_meV_per_magnetic_atom": 0.0}, {"order": "spins opposed in none of the F2–F2 pairs at 4.08 Å and all at 6.27 Å", "energy_meV_per_magnetic_atom": 0.0}, {"order": "spins opposed in all of the F2–F2 pairs at 4.08 Å and all at 6.27 Å", "energy_meV_per_magnetic_atom": 0.3}]}, "structure": {"cell": {"a": 12.266, "b": 8.682, "c": 5.252, "beta": 112.59}, "sites": [["Cs", "4i", 0.3258, 0, 0.7088], ["Sb", "2a", 0, 0, 0], ["F", "4i", 0.0921, 0, 0.7833], ["F", "4i", 0.4388, 0, 0.3109], ["F", "8j", 0.1012, 0.1538, 0.2277]], "relaxed_in": "r²SCAN", "starting_structure": "a calculated one from the Alexandria database"}, "ground_state": {"method": "r²SCAN", "program": "our DFT code", "energy_above_hull_meV_per_atom": 44}, "repeats": [{"of": "relaxation and ground state", "report": ["VASP relaxed Cs₂SbF₈ again in r²SCAN, from our DFT code's structure but with its own starting spins, with VASP's own PAW files and energies of the elements. Our DFT code's values are in brackets.", "It has space group C2/m, with a = 12.264 Å (12.266 Å), b = 8.698 Å (8.682 Å), c = 5.270 Å (5.252 Å), β = 112.69° (112.59°), and no atom shifted by more than 0.008 Å within the cell.", "Formation energy: −2.555 eV per atom (−2.553).", "Volume: 23.57 Å³ per atom (23.47).", "Gap: 2.45 eV (2.43).", "Net moment: 1.00 μB per formula unit (1.00).", "Largest site moment: 0.48 μB (0.48).", "Magnetism: undecided, since the lowest states are too close to rank with confidence. One has opposed spins and no net moment, and the results here are for another, which is ferromagnetic, with a net moment of 1.00 μB per formula unit (μ₀M = 0.045 T). The moments within atomic spheres, whose radii are about 0.4 of each atom's shortest bond and so grow with it, are F2 0.48 μB.", "This is the lowest state found from 13 collinear starts. On the structure relaxed from parallel spins, rougher runs with fewer k-points give the states these energies in meV per magnetic atom, by the share of F2–F2 pairs that are opposed: all at 4.10 Å and half at 6.28 Å, −14.4; all at 4.10 Å and none at 6.28 Å, −12.2; none at 4.10 Å and all at 6.28 Å, −9.6; all at 4.10 Å and all at 6.28 Å, −8.3; parallel, 0. With the full k-points, and relaxed only where that promised a gain, the best other state lies 0.2 meV per magnetic atom higher. The list leaves out further states, from +1.7 up. The atoms that count as magnetic here are 1/4 of the F.", "The rougher runs and the final ones disagree by far more than their k-points explain, so they probably reached different fillings of the orbitals. So the differences from parallel spins in the list aren't couplings of the spins and aren't counted as such, and the order is in doubt."], "run_times": {"this_calculation": ["VASP, r²SCAN single point, 13 runs (light settings): from 1.9 min (11 atoms, 32 k-points) to 21 min (22 atoms, 16 k-points, spin-polarised) on 4 vCPUs, summing to 2.3 h.", "VASP, r²SCAN single point, 8 runs (spin-polarised): from 4.5 min (11 atoms, 90 k-points) to 61 min (22 atoms, 45 k-points) on 16 vCPUs, summing to 2.0 h.", "The learned potential PET-OMat, finite-difference Hessian to precondition DFT's relaxation (11 atoms): 12 s on 4 vCPUs (AMD EPYC).", "VASP, r²SCAN relaxation (11 atoms, 24 k-points, spin-polarised, 3 steps): 4.3 min on 16 vCPUs (AMD EPYC).", "VASP, r²SCAN single point with band energies (11 atoms, 96 k-points, bands at 116 k-points, spin-polarised): 13 min on 16 vCPUs (AMD EPYC).", "Together these used 46 vCPU-hours."]}}], "notes_on_the_results": {"notes": ["By their coarse meshes of k-points, the list's energies can be several meV off.", "The lowest orders that were compared lie within 1 meV per magnetic atom of each other, so in this method the crystal would order only below about 10 K, if at all, unless other pairs of spins couple more strongly.", "The magnetic order is undecided, since the lowest states are too close to rank with confidence. One of them has opposed spins and no net moment, and the values are for another.", "This is the lowest state found from 13 collinear starts. The list's distances and energies, per magnetic atom, are from rougher runs with fewer k-points, on the structure relaxed from parallel spins. With the full k-points, and relaxed only where that promised a gain, the best other state lies within 0.1 meV per magnetic atom of it. The list leaves out further states, from +0.3 up. The atoms that count as magnetic here are 1/4 of the F."]}}